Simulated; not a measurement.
{"formula": "Ca2Ag3Ga4Sn", "space_group": "P-4m2", "property": "plasma frequency and Fermi velocity", "method": {"name": "r²SCAN", "program": "The DFT code and BoltzTraP2 26.3.1", "known_error": "In our tests on 28 metals, its plasma frequencies missed the measured ones by 13% in the median and were mostly too high, most of all in the magnets Fe and FeSn, at 1.7 and 2.6 times the measured."}, "notes": ["BoltzTraP2 interpolated the bands from 616 irreducible k-points. The sums over the Fermi surface are at 300 K, without spin–orbit coupling. The plasma frequency is Drude's, unscreened. All electrons are taken to have one mean free path λ, which isn't calculated. Correlations that make electrons heavier are left out.", "The remaining notes are on the crystal's structure and ground state.", "r²SCAN puts grey tin, the reference for Sn, about 0.1 eV per atom too far below white tin, the metal (against the real difference in Mehl et al., arXiv:2010.07168). So a metal's formation energy can be about 0.1 eV too high for each Sn atom, as our fit to measured intermetallics also finds, with a wide scatter. That changes its energy above the hull only where elemental Sn is a competing phase."], "structure": {"cell": {"a": 4.269, "c": 11.615}, "sites": [["Ca", "2g", 0, 0.5, 0.257], ["Ag", "1a", 0, 0, 0], ["Ag", "2g", 0, 0.5, 0.6351], ["Ga", "1c", 0.5, 0.5, 0.5], ["Ga", "1d", 0, 0, 0.5], ["Ga", "2g", 0, 0.5, 0.8517], ["Sn", "1b", 0.5, 0.5, 0]], "relaxed_in": "r²SCAN", "starting_structure": "a calculated one from the Alexandria database"}, "values": {"plasma_frequency_eV": 5.16, "rms_fermi_velocity_1e5_m_per_s": 7.6, "resistivity_times_mean_free_path_1e-16_ohm_m2": 14.8, "lowest_plasma_frequency_eV": 4.22, "highest_plasma_frequency_eV": 5.58, "resistivity_times_mean_free_path_along_best_axis_1e-16_ohm_m2": 12.9, "resistivity_times_mean_free_path_along_worst_axis_1e-16_ohm_m2": 21.2}, "ground_state": {"method": "r²SCAN", "program": "dft", "energy_above_hull_meV_per_atom": 67, "magnetic_order": "none"}, "notes_on_the_results": {"notes": ["The plasma frequency is 5.58 eV in the ab plane and 4.22 along c, with a root mean square of 5.16. On their own k-mesh, these sums have 0.37 states per eV and atom at the Fermi level.", "The resistivity times λ is 12.9 × 10⁻¹⁶ Ω m² in the ab plane and 21.2 along c, with a harmonic mean of 14.8."]}, "run_times": {"this_property": ["r²SCAN single point with band energies (10 atoms, 200 k-points, bands at 50 k-points): 33 s on 4 vCPUs (AMD EPYC).", "r²SCAN single point with band energies, 6 runs (10 atoms, 200 k-points): from 9 s (bands at 105 k-points) to 40 s (bands at 616 k-points) on 16 vCPUs (AMD EPYC), summing to 2.6 min.", "BoltzTraP2, band interpolation and Boltzmann transport, 4 runs (10 atoms, 7 bands): from 6 s (50 irreducible k-points) to 10 s (616 irreducible k-points) on 4 vCPUs (Intel Xeon), summing to 32 s.", "Together these used 46 vCPU-minutes."]}}